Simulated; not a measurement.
{"formula": "RbMgP", "space_group": "P4/nmm", "property": "relaxed structure and formation energy", "method": {"name": "r²SCAN+rVV10", "program": "dft"}, "notes": ["A learned potential took the relaxation's first steps, and DFT finished it. No distortion of lower symmetry was looked for, except any that an order of spins or orbitals brings, so the crystal may be unstable against one.", "The hull is built from a list of measured and predicted phases of these elements, in the same method. Most of those were relaxed by a learned potential and then loosely by DFT, which in a few left the potential's cell as it was.", "The formation energy is relative to bcc Rb, hcp Mg and black P (measured enthalpies usually start from red P or else from white P, which lies higher).", "Our list of phases has no other structure of this formula, so none was compared.", "The gap in r²SCAN+rVV10 is typically 20 to 30% too narrow, by our tests."], "structure": {"origin_choice": 2, "cell": {"a": 4.48, "c": 7.855}, "sites": [["Rb", "2c", 0.25, 0.25, 0.3616], ["Mg", "2a", 0.75, 0.25, 0], ["P", "2c", 0.25, 0.25, 0.824]], "relaxed_in": "r²SCAN+rVV10", "before_relaxation": {"source": "a calculated one, made by putting other elements into a structure from the Materials Project or the Crystallography Open Database and relaxing it with the learned potential PET-OMat", "space_group": "P4/nmm", "origin_choice": 2, "cell": {"a": 4.525, "c": 8.048}, "sites": [["Rb", "2c", 0.25, 0.25, 0.3541], ["Mg", "2a", 0.75, 0.25, 0], ["P", "2c", 0.25, 0.25, 0.8266]]}}, "values": {"formation_energy_eV_per_atom": -0.795, "energy_above_hull_meV_per_atom": 0, "cohesive_energy_eV_per_atom": 2.86, "band_gap_eV": 2.12, "gap_is_direct": false, "least_direct_gap_eV": 2.2, "density_g_per_cm3": 2.97, "volume_Å3_per_atom": 26.27, "magnetic_order": "none", "dimensions_of_bonding": 3, "is_polar": false, "nearest_neighbours_Å": {"Mg–P": 2.63, "Rb–P": 3.49}, "neighbours": {"Rb": "5 P (4 at 3.49 and 1 at 3.63 Å) and 4 Mg at 3.62 Å [1 more P at 4.22 Å]", "Mg": "4 P at 2.63 Å [MgP₄ tetrahedron, angles 106 to 117°]", "P": "4 Mg at 2.63 Å and 5 Rb (4 at 3.49 and 1 at 3.63 Å)"}, "shortest_distances_of_other_pairs_Å": {"Mg–Mg": 3.17, "Rb–Rb": 3.84}, "lowest_mixture_of_other_formulas": [{"formula": "Rb2Mg5P4", "space_group": "Cmcm", "share_of_atoms": 0.733, "formation_energy_eV_per_atom": -0.814, "structure_is_by_analogy": true}, {"formula": "Rb3P", "space_group": "P6_3/mmc", "share_of_atoms": 0.267, "formation_energy_eV_per_atom": -0.301, "structure_is_by_analogy": true}], "energy_above_that_mixture_meV_per_atom": -118}, "notes_on_the_results": {"notes": ["Through its 4 P, Mg shares edges with 4 Mg, and corners with 4 Mg (Mg–P–Mg 117°). That count leaves out Rb.", "The relaxed crystal is itself among the listed phases, one built by analogy with a form of KMgP.", "No moments survive from a start with parallel spins.", "The band gap is indirect, from Z to Γ. The least direct gap lies at Γ."], "on_the_method": {"known_error": "On compounds with a large volume per atom in our tests, it missed measured formation enthalpies by 0.06 eV per atom and volumes by 1.7% on average. Its competing phases and elements may have used any of our builds. Put on one zero, their energies agreed within 0.13 meV per atom in nine of ten, but about one magnetic run in fifty ended in another state."}}, "run_times": {"relaxation_and_ground_state": ["The learned potential PET-MAD, first guess at the structure, which DFT may not use (6 atoms): 14 s on 4 vCPUs (AMD EPYC).", "r²SCAN+rVV10 single point, 2 runs (6 atoms): 5 s (75 k-points, spin-polarised) and 5 s (294 k-points) on 4 vCPUs (AMD EPYC).", "r²SCAN+rVV10 relaxation (6 atoms, 75 k-points, 6 steps): 10 s on 4 vCPUs (AMD EPYC).", "r²SCAN+rVV10 single point with band energies, 4 runs (6 atoms, 75 k-points): from 3 s to 6 s (both of those: bands at 5 k-points) on 4 vCPUs (AMD EPYC), summing to 18 s.", "Together these used 3.5 vCPU-minutes."]}}